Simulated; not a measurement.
{"formula": "Ga2GeTe", "space_group": "I-42d", "property": "dielectric response", "method": {"name": "r²SCAN perturbation theory for the field, and r²SCAN+rVV10 finite displacements for the vibrations, at 0 K", "program": "dft", "known_error": "In our tests against measurements, in r²SCAN, electronic permittivities of main-group and closed-shell compounds were typically 4% too high (65 crystals), and static ones under 20 were 4% off (85, mostly measured at room temperature)."}, "notes": ["In our tests on crystals that have gaps under 1.5 eV and no Pb or Bi, the electronic permittivity was up to 40% off.", "The indices and the reflectance, at normal incidence, hold well below the gap and above the vibrations, and the polarisability is by Clausius and Mossotti's relation. A single permittivity is a mean over directions, and the single index and the reflectance follow from the mean electronic permittivity. The principal indices are listed lowest first, and the birefringence is their spread.", "Tensors have x along a and y in the plane of a and b, and a Born tensor is that of the atom at its site's listed position, with a row for each direction of the field.", "The listed frequencies are harmonic, at Γ and transverse, with each degenerate set given once. Stability away from Γ wasn't calculated.", "The static permittivity is for a cell that keeps its shape, so it leaves out any part from a piezoelectric strain.", "The values leave out spin–orbit coupling.", "The remaining notes are on the crystal's structure and ground state.", "Without spin–orbit coupling, a narrow gap in r²SCAN+rVV10 of a compound of Sb, Te, Hg or Tl can be too wide as well as too narrow.", "With spin–orbit coupling a gap in r²SCAN+rVV10 is usually too narrow, so it needn't be nearer the real one than the gap without."], "values": {"static_permittivity": 16.1, "electronic_permittivity": 13.6, "ionic_permittivity": 2.51, "refractive_index": 3.69, "principal_refractive_indices": [3.672, 3.696, 3.696], "birefringence": 0.024, "reflectance_below_the_gap": 0.329, "electronic_polarisability_Å3_per_formula_unit": 20.2, "static_permittivity_tensor": [[16.3, 0, 0], [0, 16.3, 0], [0, 0, 15.7]], "electronic_permittivity_tensor": [[13.7, 0, 0], [0, 13.7, 0], [0, 0, 13.5]], "born_charges_e": [{"site": "Ga", "mean": 1.9, "tensor": [[2.06, 0, 0], [0, 1.88, -0.3], [0, -0.17, 1.76]]}, {"site": "Ge", "mean": -1.09, "tensor": [[-1.13, -0.06, 0], [0.06, -1.13, 0], [0, 0, -1.02]]}, {"site": "Te", "mean": -2.71, "tensor": [[-2.81, 0.1, 0], [-0.1, -2.81, 0], [0, 0, -2.5]]}], "infrared_active_frequencies_cm-1": [59, 87, 93, 140, 159, 163, 231, 281, 296], "permittivity_that_each_adds": [0.0, 0.02, 0.07, 0.49, 0.58, 0.75, 0.35, 0.15, 0.1], "other_optical_frequencies_cm-1": [89, 147, 170, 176, 229, 243], "highest_polar_longitudinal_frequency_cm-1": 299}, "structure": {"cell": {"a": 5.934, "c": 11.883}, "sites": [["Ga", "8d", 0.2056, 0.25, 0.125], ["Ge", "4a", 0, 0, 0], ["Te", "4b", 0, 0, 0.5]], "relaxed_in": "r²SCAN+rVV10", "starting_structure": "a calculated one from the Alexandria database"}, "ground_state": {"method": "r²SCAN+rVV10", "program": "dft", "energy_above_hull_meV_per_atom": 0, "magnetic_order": "none"}, "notes_on_the_results": {"notes": ["Of the 2.51 that the ions add to the mean permittivity, 0.75 comes from the vibration at 163 cm⁻¹ (kinetic energy 54% Te and 45% Ga), 0.58 from that at 159 cm⁻¹ (64% Ga and 36% Te) and 0.49 from that at 140 cm⁻¹ (60% Te, 23% Ge and 17% Ga). The polar vibrations' mean frequency, weighted by what each adds and taken over inverse squares, is 168 cm⁻¹. That leaves out those under 140 cm⁻¹, which together add only 0.08.", "The lowest optical vibration's kinetic energy is 52% Ga, 37% Te and 11% Ge, and the highest one's 50% Ga and 49% Ge."]}, "run_times": {"this_property": ["r²SCAN+rVV10 finite-difference Γ-point phonons with their ground state (8 atoms, 200 k-points): 1.8 min on 16 vCPUs (AMD EPYC).", "r²SCAN DFPT permittivity and Born charges with their ground state (8 atoms, 200 k-points, 2,240-point k-mesh for the field's response in a reduced basis): 20 min on 32 vCPUs (AMD EPYC).", "Together these used 11 vCPU-hours."]}}